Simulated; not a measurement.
{"formula": "TiCo", "space_group": "Pm-3m", "property": "surface energy and work function", "of": {"face": "(1 1 1)", "terminations": ["Ti, with Co at 0.86 Å beneath it as cut", "Co, with Ti at 0.86 Å beneath it as cut"]}, "method": {"name": "r²SCAN on a slab", "program": "dft", "known_error": "In our r²SCAN tests on four faces of Fe and Ni, work functions were 0.25 to 1.0 eV too low, and Fe's mean surface energy matched measurement; other magnets' are untested."}, "notes": ["The slab was started in the crystal's magnetic order, and no other was tried at the face.", "The surface stress is rough: in our test on one face of a metal, it went from 0.8 to 1.9 N/m with the mesh and the thickness.", "The moments are sizes, for each element's outermost atoms, however deep those lie. Each is within a sphere whose radius is about 0.4 of its atom's shortest bond, so a change in that bond at the face changes the value by that alone.", "The cut breaks 38.8 Ti–Co (2.59 Å), 19.4 Co–Co (2.99 Å) and 19.4 Ti–Ti (2.99 Å) bonds per nm², for the two new faces together.", "The slab's two sides differ, so its energy and stress are their means, and any pair of numbers is in the order of the terminations.", "The slab is bare and stoichiometric. A learned potential (PET-OMat) chose its cut and starting positions, from which r²SCAN relaxed it, with its middle held. A reconstruction may have been missed, and no other thickness was tried.", "The remaining notes are on the crystal's structure and ground state.", "r²SCAN can give a metal moments that are too large, or that the real one lacks, and can choose the wrong order."], "structure": {"cell": {"a": 2.988}, "sites": [["Ti", "1a", 0, 0, 0], ["Co", "1b", 0.5, 0.5, 0.5]], "relaxed_in": "r²SCAN", "starting_structure": "a calculated one from the Materials Project", "slab": {"atoms": 14, "thickness_A": 12.1, "surface_cell": {"a": 4.23, "b": 4.23, "gamma": 60.0}}}, "values": {"mean_surface_energy_J_per_m2": 2.71, "work_function_eV": [2.95, 4.34], "mean_tensile_surface_stress_averaged_over_directions_N_per_m": 2.1, "outer_atoms_move_out_from_slab_middle_A": [{"Ti": -0.12}, {"Co": -0.31}], "moment_within_spheres_of_topmost_atoms_μB": [{"Co": 1.14}, {"Co": 1.15}], "their_moment_within_spheres_in_the_crystal_μB": [{"Co": 1.4}, {"Co": 1.4}]}, "ground_state": {"method": "r²SCAN", "program": "dft", "energy_above_hull_meV_per_atom": 0, "magnetic_order": "ferromagnetic"}, "notes_on_the_results": {"notes": ["Another cut of this face gives 2.71 J/m².", "Another cut of this face gives 2.77 J/m²."]}, "run_times": {"this_property": ["The learned potential PET-OMat, first guess at the structure, which DFT may not use (2 atoms): 4 s on 4 vCPUs (AMD EPYC).", "The learned potential PET-OMat, screening and relaxations of candidate slabs, 3 runs (at most 96 atoms): from 17 s (1 face) to 32 s (7 faces) on 16 vCPUs (AMD EPYC), summing to 67 s.", "r²SCAN relaxation in a fixed cell, 6 runs (spin-polarised, cell with vacuum): from 50 s (10 atoms, 169 k-points, 4 steps) to 10 min (28 atoms, 45 k-points, 5 steps) on 16 vCPUs, summing to 26 min.", "r²SCAN single point, 6 runs (spin-polarised, cell with vacuum): from 37 s (14 atoms, 169 k-points) to 6.7 min (28 atoms, 104 k-points) on 16 vCPUs, summing to 17 min.", "r²SCAN single point, 5 runs (spin-polarised): from 16 s (2 atoms, 7,942 k-points) to 2.5 min (4 atoms, 3,952 k-points) on 4 vCPUs (AMD EPYC), summing to 5.0 min.", "Together these used 12 vCPU-hours.", "These runs were for 6 cuts of its faces together."]}}